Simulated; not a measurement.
{"formula": "Ba9Ge4O", "space_group": "I4/m", "property": "phonon spectrum", "method": {"name": "harmonic phonons by finite displacements in r²SCAN", "program": "The DFT code for the forces and phonopy 4.13 for the interpolation, with our own scripts for the force constants and sums", "known_error": "In our tests of r²SCAN on insulators without moments, the highest optical frequency at Γ, without any longitudinal shift, was typically 1.3% from the measured one (91 crystals) and the entropy at 298 K 1.2% (62), with nine in ten within about 6 and 4%, but one soft polar mode was 30% too low."}, "notes": ["The force constants are from frozen waves at 4 distinct wavevectors, on a superlattice that is at least 11 Å across.", "The LO–TO splitting is from Born charges and ε∞ found by perturbation theory with r²SCAN.", "The optical frequencies at Γ are without the shift of the longitudinal modes.", "The sums over the modes are given whether or not the crystal survives to each temperature, and leave out anharmonicity and thermal expansion.", "An instability between the calculated wavevectors could be missed, as could a weak one to a uniform strain.", "The Debye temperature is that of a Debye spectrum with the same mean frequency, and can lie far from the usual one, which rests on the sound waves.", "The dispersion's lines are in the reciprocal axes of the conventional cell, and run from Γ up to the wave that doubles the primitive cell. A point with * is interpolated, which is least sure for the lowest branches, and can make a real mode imaginary. At ζ = 0 the longitudinal modes have their shift for that direction.", "Wavevectors q are in the reciprocal axes of the conventional cell. After ≡ comes the shortest equivalent one."], "caution": "The crystal's structure or ground state is in some doubt; see the notes after the results.", "structure": {"cell": {"a": 13.491, "c": 5.591}, "sites": [["Ba", "2a", 0, 0, 0], ["Ba", "8h", 0.1204, 0.3543, 0], ["Ba", "8h", 0.3289, 0.607, 0], ["Ge", "8h", 0.0993, 0.7559, 0], ["O", "2b", 0, 0, 0.5]], "relaxed_in": "r²SCAN", "starting_structure": "a calculated one, made by putting other elements into a structure from the Materials Project or the Crystallography Open Database and relaxing it with the learned potential PET-OMat"}, "values": {"has_imaginary_modes": false, "highest_frequency_cm-1": 266, "optical_frequencies_at_gamma_cm-1": [32, 33, 43, 43, 44, 53, 54, 55, 55, 62, 62, 63, 66, 71, 71, 71, 71, 77, 85, 93, 93, 100, 101, 104, 108, 108, 108, 112, 114, 114, 117, 117, 120, 120, 122, 130, 172, 224, 224], "highest_longitudinal_frequency_at_gamma_cm-1": 238, "frequencies_at_zone_boundary_cm-1": {"q = (1/2, 0, 1/2)": [21, 25, 31, 35, 38, 41, 43, 44, 46, 51, 55, 56, 59, 65, 66, 68, 72, 78, 78, 82, 83, 88, 89, 91, 95, 96, 98, 100, 101, 107, 113, 114, 116, 117, 122, 123, 125, 129, 138, 228, 228, 266], "q = (1/2, 1/2, 0)": [21, 22, 30, 34, 34, 40, 41, 46, 47, 50, 54, 56, 62, 62, 66, 67, 68, 72, 74, 75, 81, 84, 92, 93, 98, 101, 102, 105, 108, 110, 112, 113, 115, 119, 120, 121, 126, 128, 134, 172, 224, 239], "q = (0, 0, 1) ≡ (1, 0, 0)": [24, 30, 30, 34, 34, 42, 44, 49, 49, 50, 51, 60, 63, 63, 63, 64, 66, 73, 80, 80, 80, 80, 82, 95, 98, 98, 100, 105, 105, 108, 113, 114, 114, 117, 123, 126, 126, 130, 134, 173, 235, 235]}, "dispersion_cm-1": {"(ζ, 0, 0)": {"ζ = 0": [0, 0, 0, 32, 33, 43, 44, 45, 53, 54, 55, 55, 61, 62, 63, 66, 71, 71, 71, 77, 80, 85, 93, 93, 100, 101, 104, 108, 108, 112, 112, 114, 114, 117, 120, 120, 122, 130, 132, 172, 224, 238], "ζ = 1/2*": [18, 21, 29, 32, 33, 38, 42, 48, 49, 52, 54, 55, 61, 65, 65, 66, 69, 69, 75, 77, 78, 83, 90, 94, 100, 101, 103, 103, 107, 108, 112, 114, 115, 119, 122, 123, 125, 129, 133, 172, 229, 236], "ζ = 1": [24, 30, 30, 34, 34, 42, 44, 49, 49, 50, 51, 60, 63, 63, 63, 64, 66, 73, 80, 80, 80, 80, 82, 95, 98, 98, 100, 105, 105, 108, 113, 114, 114, 117, 123, 126, 126, 130, 134, 173, 235, 235]}, "(ζ, ζ, 0)": {"ζ = 0": [0, 0, 0, 32, 33, 43, 44, 45, 53, 54, 55, 55, 61, 62, 63, 66, 71, 71, 71, 77, 80, 85, 93, 93, 100, 101, 104, 108, 108, 112, 112, 114, 114, 117, 120, 120, 122, 130, 132, 172, 224, 238], "ζ = 1/4*": [13, 15, 24, 32, 34, 37, 43, 47, 51, 52, 55, 56, 62, 63, 65, 66, 69, 71, 72, 78, 79, 84, 93, 93, 100, 101, 103, 104, 108, 112, 113, 114, 114, 118, 120, 121, 124, 129, 133, 172, 224, 238], "ζ = 1/2": [21, 22, 30, 34, 34, 40, 41, 46, 47, 50, 54, 56, 62, 62, 66, 67, 68, 72, 74, 75, 81, 84, 92, 93, 98, 101, 102, 105, 108, 110, 112, 113, 115, 119, 120, 121, 126, 128, 134, 172, 224, 239]}, "(0, 0, ζ)": {"ζ = 0": [0, 0, 0, 32, 33, 43, 43, 44, 53, 54, 55, 55, 61, 61, 66, 71, 71, 71, 71, 72, 77, 85, 93, 93, 101, 101, 104, 108, 108, 108, 114, 114, 117, 117, 120, 120, 122, 130, 135, 186, 224, 224], "ζ = 1/2*": [23, 23, 32, 35, 41, 41, 44, 45, 50, 52, 52, 52, 57, 57, 66, 69, 78, 78, 78, 81, 86, 86, 87, 89, 96, 96, 100, 102, 102, 106, 114, 114, 114, 115, 122, 124, 124, 130, 138, 229, 229, 266], "ζ = 1": [24, 30, 30, 34, 34, 42, 44, 49, 49, 50, 51, 60, 63, 63, 63, 64, 66, 73, 80, 80, 80, 80, 82, 95, 98, 98, 100, 105, 105, 108, 113, 114, 114, 117, 123, 126, 126, 130, 134, 173, 235, 235]}}, "density_of_states": {"bin_width_cm-1": 20, "percent_of_modes": [1, 13, 16, 17, 15, 20, 11, 0, 0, 1, 0, 5, 1, 1]}, "mean_frequency_cm-1": 90, "mean_frequency_by_element_cm-1": {"Ba": 69, "Ge": 103, "O": 222}, "debye_temperature_of_the_mean_frequency_K": 172, "widest_gap_cm-1": 34, "branch_groups": [{"branches": 39, "range_cm-1": [0, 138], "kinetic_energy_percent": {"Ba": 69, "Ge": 31}}, {"branches": 3, "range_cm-1": [172, 266], "kinetic_energy_percent": {"O": 96}}], "zero_point_energy_meV_per_atom": 16.7, "vibrational_free_energy_meV_per_atom": {"50 K": 14, "100 K": 5, "200 K": -29, "298 K": -75, "600 K": -261, "1000 K": -567}, "vibrational_entropy_J_per_K_mol_atoms": {"50 K": 11.3, "100 K": 24.2, "200 K": 40.1, "298 K": 49.7, "600 K": 67.0, "1000 K": 79.7}, "isochoric_heat_capacity_J_per_K_mol_atoms": {"50 K": 15.3, "100 K": 21.3, "200 K": 23.9, "298 K": 24.4, "600 K": 24.8, "1000 K": 24.9}, "isochoric_specific_heat_at_298_K_J_per_g_K": 0.222, "mean_on_site_force_constant_N_per_m": {"Ba": 47, "Ge": 48, "O": 48}, "rms_displacement_along_one_axis_at_298_K_Å": {"Ba": 0.15, "Ge": 0.127, "O": 0.121}, "rms_displacement_along_one_axis_at_0_K_Å": {"Ba": 0.047, "Ge": 0.051, "O": 0.071}, "rms_displacement_by_axis_at_298_K_Å": {"Ba": {"c": 0.147, "perpendicular to c": 0.152}, "Ge": {"c": 0.123, "perpendicular to c": 0.129}, "O": {"c": 0.122, "perpendicular to c": 0.12}}}, "ground_state": {"method": "r²SCAN", "program": "dft", "energy_above_hull_meV_per_atom": 31, "magnetic_order": "none"}, "notes_on_the_results": {"notes": ["The zone's boundary is listed only where a wave doubles the cell. The softest mode there has 97% of its kinetic energy on Ba. Ba moves furthest.", "The remaining notes are on the crystal's structure and ground state.", "In r²SCAN, a gap as narrow as this crystal's is often half the real one, or less."]}, "run_times": {"this_property": ["r²SCAN single point, 63 runs: from 29 s to 86 s (both of those: 14 atoms, 128 k-points) on 16 vCPUs, summing to 67 min.", "r²SCAN DFPT permittivity and Born charges with their ground state (14 atoms, 81 k-points, further k-points of its own for the field's response): 1.9 min on 16 vCPUs (AMD EPYC).", "phonopy, phonon spectrum and thermal properties from given force constants (14 atoms): 6 s on 4 vCPUs (Intel Xeon).", "phonopy, phonon density of states from given force constants (14 atoms): 2 s on 4 vCPUs (AMD EPYC).", "phonopy, phonon dispersion from given force constants (14 atoms): 2 s on 4 vCPUs (AMD EPYC).", "Together these used 18 vCPU-hours."]}}